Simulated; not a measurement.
{"formula": "C14H12Cl6Si2", "space_group": "P-1", "property": "relaxed structure and formation energy", "method": {"name": "r²SCAN+rVV10", "program": "dft", "known_error": "On molecular and organic crystals with hydrogen in our tests, none with a Hubbard U, it put 14 formation energies 0.1 eV per atom below their measured enthalpies, and made volumes 5% too small, on average. Its competing phases and elements may have used any of our builds. Put on one zero, their energies agreed within 0.13 meV per atom in nine of ten, but about one magnetic run in fifty ended in another state."}, "notes": ["The hull is built from a list of measured and predicted phases of these elements, in the same method. Most of those were relaxed by a learned potential and then loosely by DFT, which in a few left the potential's cell as it was.", "The formation energy leaves out zero-point energy, which matters with so much hydrogen.", "The cohesive energy is relative to free atoms, and not to free molecules.", "An organic compound can lie far above the hull and still keep, since its bonds change only over high barriers.", "The groups are judged by their atoms' distances, and leave out bonds to metals.", "A label such as C1 counts that element's sites, in the structure's order.", "Our list of phases has no other structure of this formula, so none was compared.", "In a crystal of molecules, the gap in r²SCAN+rVV10 was typically 35 to 45% narrower than by G₀W₀ in our tests."], "values": {"formation_energy_eV_per_atom": -0.344, "energy_above_hull_meV_per_atom": 112, "cohesive_energy_eV_per_atom": 4.86, "band_gap_eV": 4.39, "gap_is_direct": false, "least_direct_gap_eV": 4.4, "density_g_per_cm3": 1.69, "volume_Å3_per_atom": 12.99, "magnetic_order": "none", "covalent_groups_of_non_metals_per_formula_unit": {"C14H12Cl6Si2": 1}, "dimensions_of_bonding": 0, "is_polar": false, "nearest_neighbours_Å": {"C–H": 1.08, "C–C": 1.39, "Si–C": 1.88, "Si–Cl": 2.04}, "neighbours": {"Si": "1 C at 1.88 Å and 3 Cl at 2.04 Å [SiCCl₃ tetrahedron, angles 106 to 113°]", "C1, C2, C5, C6 and C7": "1 H at 1.08 to 1.09 Å and 2 C at 1.39 to 1.40 Å (C–C–C 120 to 121°)", "C3": "1 H at 1.10 Å, 2 C at 1.51 and 1.56 Å (C–C–C 113°) and 1 Si at 1.88 Å", "C4": "3 C (2 at 1.40 and 1 at 1.51 Å)", "H1, H2, H3, H4, H5 and H6": "1 C at 1.08 to 1.10 Å", "Cl1, Cl2 and Cl3": "1 Si at 2.04 Å"}, "lowest_mixture_of_other_formulas": [{"formula": "CH4", "space_group": "I-43m", "share_of_atoms": 0.368, "formation_energy_eV_per_atom": -0.258, "structure_is_from": "the Materials Project"}, {"formula": "C", "share_of_atoms": 0.309}, {"formula": "SiCH2Cl2", "space_group": "P-1", "share_of_atoms": 0.176, "formation_energy_eV_per_atom": -0.797}, {"formula": "SiCl4", "space_group": "P2_1/c", "share_of_atoms": 0.147, "formation_energy_eV_per_atom": -1.5, "structure_is_from": "the Materials Project"}], "energy_above_that_mixture_meV_per_atom": 112}, "measured": ["Measured at an unlisted temperature: a = 6.433 Å, b = 8.624 Å, c = 9.584 Å, α = 79.85°, β = 71.86° and γ = 68.32° (Organometallics, 2006; COD 4063305). The relaxed volume is 5.7% smaller. In the measured cell, the relaxed fractional coordinates put every atom but H within 0.18 Å of its measured place, and every H within 0.36 Å. A measured place of H is often rough, above all where it was found with X-rays, which hardly see H and put it too near the atom that it is bonded to.", "Measured: volume 13.78 Å³/atom (293 K, diffraction)."], "structure": {"cell": {"a": 6.306, "b": 8.55, "c": 9.341, "alpha": 80.64, "beta": 70.75, "gamma": 68.39}, "sites": [["Si", "2i", 0.1501, 0.1946, 0.3422], ["C", "2i", 0.0409, 0.1726, 0.866], ["C", "2i", 0.0472, 0.0688, 0.7637], ["C", "2i", 0.1143, 0.9879, 0.4305], ["C", "2i", 0.1274, 0.8813, 0.3113], ["C", "2i", 0.14, 0.6722, 0.1051], ["C", "2i", 0.3122, 0.7276, 0.2781], ["C", "2i", 0.3177, 0.6232, 0.1765], ["H", "2i", 0.1423, 0.5901, 0.0271], ["H", "2i", 0.1782, 0.1325, 0.9227], ["H", "2i", 0.1916, 0.9491, 0.741], ["H", "2i", 0.2711, 0.9251, 0.4716], ["H", "2i", 0.4503, 0.6884, 0.3345], ["H", "2i", 0.4597, 0.5026, 0.1539], ["Cl", "2i", 0.1643, 0.6382, 0.6861], ["Cl", "2i", 0.268, 0.3017, 0.4663], ["Cl", "2i", 0.3965, 0.161, 0.1329]], "relaxed_in": "r²SCAN+rVV10", "before_relaxation": {"source": "a measured one from the Crystallography Open Database", "space_group": "P-1", "cell": {"a": 6.433, "b": 8.624, "c": 9.584, "alpha": 79.85, "beta": 71.86, "gamma": 68.32}, "sites": [["Si", "2i", 0.1401, 0.1956, 0.3451], ["C", "2i", 0.0454, 0.1634, 0.8581], ["C", "2i", 0.0578, 0.0655, 0.7548], ["C", "2i", 0.1078, 0.9899, 0.4323], ["C", "2i", 0.118, 0.8863, 0.3159], ["C", "2i", 0.1349, 0.6918, 0.1076], ["C", "2i", 0.3031, 0.7418, 0.2781], ["C", "2i", 0.3127, 0.6442, 0.1745], ["H", "2i", 0.1384, 0.6255, 0.0396], ["H", "2i", 0.1628, 0.1298, 0.9054], ["H", "2i", 0.1833, 0.9675, 0.7323], ["H", "2i", 0.2444, 0.9293, 0.4691], ["H", "2i", 0.4234, 0.7094, 0.3227], ["H", "2i", 0.4385, 0.5467, 0.1501], ["Cl", "2i", 0.1659, 0.6358, 0.6797], ["Cl", "2i", 0.2695, 0.2959, 0.4594], ["Cl", "2i", 0.367, 0.1645, 0.1425]]}}, "notes_on_the_results": {"notes": ["DFT reaches this structure both by itself and after a learned potential has taken the relaxation's first steps. No distortion of lower symmetry was looked for, except any that an order of spins or orbitals brings, so the crystal may be unstable against one.", "Its volume ends 6% smaller than in the measured structure from which it began. The calculation leaves out thermal and zero-point expansion.", "The strongest bonds, judged by their lengths, form separate Si₂C₁₄H₁₂Cl₆ groups, and the shortest contact between those is H–H at 2.44 Å. Between atoms other than H it is C–Cl at 3.51 Å.", "The formation energy is relative to diamond Si, graphite, H₂ molecules and Cl₂ molecules.", "No moments survive from a start with parallel spins.", "The band gap is indirect, from the zone-boundary point k = (0.5, 0, 0) to the zone-boundary point k = (0, 0, 0.5). The least direct gap lies at the zone-boundary point k = (0, 0, 0.5). Here k is in the reciprocal axes of the conventional cell."]}, "run_times": {"relaxation_and_ground_state": ["The learned potential PET-MAD, first guess at the structure, which DFT may not use (34 atoms): 25 s on 4 vCPUs (AMD EPYC).", "r²SCAN+rVV10 single point, 2 runs (34 atoms, 24 k-points, spin-polarised): 12 to 39 s each on 16 vCPUs.", "r²SCAN+rVV10 relaxation, 4 runs (34 atoms): from 5 s (24 k-points, 2 steps) to 33 s (96 k-points, 2 steps) on 16 vCPUs, summing to 86 s.", "r²SCAN+rVV10 single point with band energies, 2 runs (34 atoms, 24 k-points): 9 s (bands at 30 k-points) and 15 s (bands at 77 k-points) on 16 vCPUs.", "Together these used 45 vCPU-minutes."]}}